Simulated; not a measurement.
{"series": "CF3CCHC(CF3)O* → CF3CCHC(CF2)O* + F*, on the clean faces of conductors", "what_changes": "the face", "about": "These values are gathered from the members' own records, and the series may have further members that aren't given here. A pair of members is compared in the methods that have both. The methods disagree on it if two put it in opposite orders, each by more than any stated margin, and it's otherwise too close to tell if one is within that margin. Signs are counted likewise. A percentage is null where the mean size is within the margin. Agreement between methods doesn't show that they're right.", "quantities": [{"quantity": "the reaction's energy, in eV", "methods_and_checks": ["Plane-wave PAW DFT. rev-vdW-DF2 made the structures and vibrations, from starts that learned potentials proposed, and r²SCAN+rVV10, optB88-vdW and RPBE are single points on those structures. optB88-vdW is close kin to rev-vdW-DF2, so their agreement shows little, and RPBE has no dispersion, so it binds large fragments too weakly. A star marks what is adsorbed. Each fragment is alone in its cell on a clean face, where a film that grows is crowded and rough. Energies are electronic, with no zero-point energy unless they say so. Against 9 binding energies of H, O and small molecules on Ru, Rh and Ir, derived from measurements, the mean absolute error was 0.33 eV (29% of the mean size) in rev-vdW-DF2, 0.49 (43%) in r²SCAN+rVV10, 0.33 (29%) in optB88-vdW and 0.29 (25%) in RPBE. In rev-vdW-DF2, all of them were too strong. RPBE's error is mostly that of NH₃ and two alkanes, which it binds too weakly or not at all. In rev-vdW-DF2, 7 differences between them of over 0.2 eV (0.61 on average) were 25% off, and 100% had the right sign. So rev-vdW-DF2 missed our pass mark (0.2 eV and 25%, with differences under 50% off and 85% right in sign). Trends between faces are barely tested. No measured case had a halogen, a precursor or a large ligand, or was on Mo or a compound."], "members": [{"member": "θ-CuAl₂(001)", "note": "CF3CCHC(CF3)O* moves an atom of the slab by 0.78 Å, so it doesn't simply lie on the face as that was cut.", "rev-vdW-DF2": -1.98, "r²SCAN+rVV10": -1.88, "optB88-vdW": -2.04, "RPBE": -1.84}, {"member": "θ-CuAl₂(101)", "rev-vdW-DF2": -1.3, "r²SCAN+rVV10": -1.49, "optB88-vdW": -1.41, "RPBE": -0.88}], "agreement": {"margin": 0.05, "all methods but RPBE": {"on_each_member's_sign": {"agree": 2, "disagree": 0}, "on_each_pair's_order": {"agree": 1, "disagree": 0}}, "all methods": {"on_each_member's_sign": {"agree": 2, "disagree": 0}, "on_each_pair's_order": {"agree": 1, "disagree": 0}}, "r²SCAN+rVV10 against rev-vdW-DF2": {"on_each_member's_sign": {"agree": 2, "disagree": 0}, "on_each_pair's_order": {"agree": 1, "disagree": 0}, "mean_difference": -0.045, "mean_absolute_difference_as_percent_of_the_mean_size": 8.8, "mean_absolute_difference_in_changes_between_members_as_percent_of_their_mean_size": 42.6}, "optB88-vdW against rev-vdW-DF2": {"on_each_member's_sign": {"agree": 2, "disagree": 0}, "on_each_pair's_order": {"agree": 1, "disagree": 0}, "mean_difference": -0.085, "mean_absolute_difference_as_percent_of_the_mean_size": 5.2, "mean_absolute_difference_in_changes_between_members_as_percent_of_their_mean_size": 7.4}, "RPBE against rev-vdW-DF2": {"on_each_member's_sign": {"agree": 2, "disagree": 0}, "on_each_pair's_order": {"agree": 1, "disagree": 0}, "mean_difference": 0.28, "mean_absolute_difference_as_percent_of_the_mean_size": 17.1, "mean_absolute_difference_in_changes_between_members_as_percent_of_their_mean_size": 41.2}}}, {"quantity": "the barrier, as the rise from the reactants to the highest of them, the top and the products, in eV", "methods_and_checks": ["Plane-wave PAW DFT. rev-vdW-DF2 made the structures and vibrations, from starts that learned potentials proposed, and r²SCAN+rVV10, optB88-vdW and RPBE are single points on those structures. optB88-vdW is close kin to rev-vdW-DF2, so their agreement shows little, and RPBE has no dispersion, so it binds large fragments too weakly. A star marks what is adsorbed. Each fragment is alone in its cell on a clean face, where a film that grows is crowded and rough. Energies are electronic, with no zero-point energy unless they say so. Against 15 barriers of small molecules on Ru, Rh, Ir and NiAl, derived from measurements (three are those of functionals that match molecular beams, one of them RPBE), the mean absolute error was 0.41 eV (46% of the mean size) in rev-vdW-DF2, 0.50 (55%) in r²SCAN+rVV10, 0.35 (39%) in optB88-vdW and 0.16 (18%) in RPBE. On average rev-vdW-DF2 put the 7 from the gas 0.56 eV (77%) too low, the 5 splittings on the surface 0.29 eV (31%) too low and the 3 recombinations 0.28 eV (22%) too high. In rev-vdW-DF2, 29 differences between them of over 0.2 eV (0.87 on average) were 58% off, and 86% had the right sign. So rev-vdW-DF2 missed our pass mark (0.2 eV and 25%, with differences under 50% off and 85% right in sign). RPBE met it. Trends between faces are barely tested. No measured case had a halogen, a precursor or a large ligand, or was on Mo or a silicide."], "members": [{"member": "θ-CuAl₂(001)", "note": "CF3CCHC(CF3)O* moves an atom of the slab by 0.78 Å, so it doesn't simply lie on the face as that was cut.", "rev-vdW-DF2": 0.35, "r²SCAN+rVV10": 0.46, "optB88-vdW": 0.4, "RPBE": 0.37}, {"member": "θ-CuAl₂(101)", "rev-vdW-DF2": 0.17, "r²SCAN+rVV10": 0.16, "optB88-vdW": 0.15, "RPBE": 0.28}], "agreement": {"margin": 0.05, "all methods but RPBE": {"on_each_member's_sign": {"agree": 2, "disagree": 0}, "on_each_pair's_order": {"agree": 1, "disagree": 0}}, "all methods": {"on_each_member's_sign": {"agree": 2, "disagree": 0}, "on_each_pair's_order": {"agree": 1, "disagree": 0}}, "r²SCAN+rVV10 against rev-vdW-DF2": {"on_each_member's_sign": {"agree": 2, "disagree": 0}, "on_each_pair's_order": {"agree": 1, "disagree": 0}, "mean_difference": 0.05, "mean_absolute_difference_as_percent_of_the_mean_size": 23.1, "mean_absolute_difference_in_changes_between_members_as_percent_of_their_mean_size": 66.7}, "optB88-vdW against rev-vdW-DF2": {"on_each_member's_sign": {"agree": 2, "disagree": 0}, "on_each_pair's_order": {"agree": 1, "disagree": 0}, "mean_difference": 0.015, "mean_absolute_difference_as_percent_of_the_mean_size": 13.5, "mean_absolute_difference_in_changes_between_members_as_percent_of_their_mean_size": 38.9}, "RPBE against rev-vdW-DF2": {"on_each_member's_sign": {"agree": 2, "disagree": 0}, "on_each_pair's_order": {"agree": 1, "disagree": 0}, "mean_difference": 0.065, "mean_absolute_difference_as_percent_of_the_mean_size": 25.0, "mean_absolute_difference_in_changes_between_members_as_percent_of_their_mean_size": 50.0}}}]}